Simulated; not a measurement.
{"formula": "CaAu8Bi3", "space_group": "R3m", "property": "Bader charges", "method": {"name": "r²SCAN, with Bader's analysis of the density", "program": "our DFT code", "known_error": "In our tests on over 100 crystals, our DFT code's and VASP's mean charges of an element differed by 0.01 e in the median, and by about 0.3 e at most, in perchlorates, where our DFT code's match a calculation with all the electrons."}, "notes": ["Sites are numbered by element in the order of the structure's list, and are given only where an element's atoms differ by 0.05 e or more.", "A Bader charge is not an oxidation state: in a salt it's usually smaller, and in an alloy it also counts how the atoms share the space.", "Our own script averages the atoms' charges, and gives any maximum of the density on a bond between two like atoms of a non-metal or metalloid to those atoms.", "Electrons between the atoms, as in an electride, count as an atom's unless the density has a maximum there.", "The values leave out spin–orbit coupling."], "values": {"mean_charges_e": {"Ca": 1.49, "Au": -0.34, "Bi": 0.42}, "charges_of_unlike_sites_e": {"Au1": -0.29, "Au2": -0.39, "Au3": -0.37, "Au4": -0.32, "Bi1": 0.36, "Bi2": 0.55, "Bi3": 0.36}, "mean_basin_volumes_Å3": {"Ca": 13.8, "Au": 21.0, "Bi": 25.3}}, "structure": {"cell": {"a": 5.67, "c": 27.783}, "sites": [["Ca", "3a", 0, 0, 0], ["Au", "3a", 0, 0, 0.1897], ["Au", "3a", 0, 0, 0.6884], ["Au", "9b", 0.1659, 0.8341, 0.2738], ["Au", "9b", 0.168, 0.832, 0.7708], ["Bi", "3a", 0, 0, 0.382], ["Bi", "3a", 0, 0, 0.5033], ["Bi", "3a", 0, 0, 0.8719]], "relaxed_in": "r²SCAN", "starting_structure": "a calculated one from the Alexandria database"}, "ground_state": {"method": "r²SCAN", "program": "our DFT code", "energy_above_hull_meV_per_atom": 28, "magnetic_order": "none"}, "notes_on_the_results": {"notes": ["The remaining notes are on the crystal's structure and ground state.", "Spin–orbit coupling takes the ground state's density of states at the Fermi level from 0.25 to 0.31 per eV per atom."]}, "run_times": {"this_property": ["Our DFT code, r²SCAN single point with Bader charges (12 atoms, 392 k-points): 35 s on 4 vCPUs (AMD EPYC)."]}}